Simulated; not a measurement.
{"formula": "RbBaScSi3O9", "space_group": "P2_1/c", "property": "point defect", "of": {"defect": "Zr on Sc's site"}, "method": {"name": "r²SCAN supercell at one k-point, searched from several starting structures in PBEsol, corrected for its size, and set against HSE06's band edges", "program": "VASP 6.6.1, with our DFT code for the band edges and the permittivity, and pydefect 0.10.1 for the correction"}, "notes": ["Charges from +1 to −1 were calculated, in a supercell of 120 atoms whose images lie 12.4 Å apart. There, at one mean-value k-point, away from Γ, VASP relaxed ten defect structures with PBEsol, and then, with r²SCAN, the best at each charge that the defect held. A relaxation stops, often at its first step in the second functional, once it is predicted to gain under 4 meV more in the first or 8 meV in the second, and that gain is counted. One that runs out of steps may have up to 50 meV left. The size correction (after Kumagai and Oba) uses a static permittivity of 8.5 to 10.1 by axis.", "The remaining notes are on the crystal's structure and ground state.", "The gap in r²SCAN is typically 20 to 30% too narrow, by our tests."], "caution": "Some of these results are doubtful; see the notes after them.", "values": {"host_band_gap_eV": 6.5, "stable_charges": [1, 0], "further_charges_may_be_stable": true, "transition_levels": [{"charges": "+1/0", "above_valence_band_eV": null, "below_conduction_band_eV": null}], "formation_energy_with_fermi_level_at_valence_band_top_eV": {"+1": -4.12, "0": null}, "formation_energy_with_fermi_level_in_mid_gap_eV": -0.87, "growth_for_these_energies": {"favours_the_defect": "most", "chemical_potentials_from_elements_at_0_K_eV": {"Zr": -2.28, "Sc": -2.77}, "in_equilibrium_with": ["elemental Si", "solid BaSc₂Si₃O₁₀ from the Materials Project", "solid RbBaScSi₂O₇ from our own calculations", "solid BaSiO₃ from the Materials Project", "solid Rb₂ZrSi₃O₉ (structure by analogy)"]}, "unpaired_electrons": {"+1": 0, "0": 1}}, "structure": {"cell": {"a": 6.97, "b": 10.226, "c": 13.758, "beta": 120.36}, "sites": [["Rb", "4e", 0.1648, 0.0537, 0.4207], ["Ba", "4e", 0.1711, 0.0588, 0.9122], ["Sc", "4e", 0.4777, 0.5039, 0.7343], ["Si", "4e", 0.1155, 0.2482, 0.6229], ["Si", "4e", 0.2503, 0.7465, 0.816], ["Si", "4e", 0.3698, 0.7357, 0.058], ["O", "4e", 0.0092, 0.2478, 0.2067], ["O", "4e", 0.0998, 0.7149, 0.0048], ["O", "4e", 0.1939, 0.1072, 0.1107], ["O", "4e", 0.2408, 0.6297, 0.7364], ["O", "4e", 0.2793, 0.1275, 0.6536], ["O", "4e", 0.3014, 0.6069, 0.295], ["O", "4e", 0.4097, 0.706, 0.9498], ["O", "4e", 0.44, 0.6132, 0.5899], ["O", "4e", 0.4945, 0.1252, 0.352]], "relaxed_in": "r²SCAN", "starting_structure": "a measured one from the Crystallography Open Database"}, "ground_state": {"method": "r²SCAN", "program": "our DFT code", "energy_above_hull_meV_per_atom": 0, "magnetic_order": "none"}, "notes_on_the_results": {"notes": ["Aligned by the mean electrostatic potential, HSE06's valence-band top lies 0.80 eV below r²SCAN's, and its conduction-band bottom 0.24 eV above r²SCAN's, whose gap is 5.46 eV with the supercell's settings. Unless it is said below, a deep level stays put while those edges move, so its depth changes by that edge's shift.", "It isn't known whether the defect can turn negative.", "At a charge of +1, it has 6 O at 2.03 to 2.14 Å, where Sc had 6 O at 2.05 to 2.18 Å. At a charge of 0 the defect has the localised electron. 86% of its orbital is on one Zr. The Zr's 6 bonds to O, of 2.03 to 2.14 Å, lengthen by between 0.04 and 0.13 Å.", "The following capture's numbers are only for information, and aren't settled, since the energy of one of its two charges isn't. At a charge of 0 the defect can capture a hole from the valence-band top, which frees 5.10 eV. The atoms then move, by 2.6 amu^½ Å in mass-weighted distance, and give 1.14 eV to phonons, so the emission peaks at 3.96 eV. Of that relaxation, 0.39 eV is the correction for the cell's size, mostly for the ions' polarisation beyond it. The motion and its forces are only those within the cell. By the forces that set off that motion, the phonons' mean energy is 89 meV, and so the Huang–Rhys factor is 13. That makes the band 0.75 eV wide at half its height in the cold, and 0.77 eV at 300 K. The two states' parabolas cross 3.4 eV up, which is the classical barrier to capture without light. Any error in HSE06's gap passes into these energies.", "Where Zr has a partly filled d or f shell, its levels are less sure, since r²SCAN misplaces such a shell. At a charge of −1 the extra electrons spread widely from each of the search's usual starting structures that settled in PBEsol, whose conduction band lies too low. So four distorted starting structures were relaxed again at a k-point where that band lies 0.42 eV higher. None gave a settled structure with those electrons localised in the gap. A DX centre isn't ruled out.", "At a charge of 0 the electron settles deeply on Zr, whose empty d levels r²SCAN may put far too low, so that charge's energy and levels aren't settled.", "These numbers aren't settled, and are only for information. With the Fermi level at the valence-band top, the formation energy came out at 0.98 eV at a charge of 0. A localised carrier's energy is from an orbital of the distorted cell without it, and moves with its band edge from r²SCAN to HSE06. Counted from the valence-band top, the runs put the level (+1/0) at 5.10 eV.", "O₂ is taken as no richer than at 1000 K and 1 bar, and all else is at 0 K. With the Fermi level less than 4.12 eV above the valence-band top its energy is below zero, so it would form until it had pushed the Fermi level back.", "Only the nearest neighbours are listed, so longer bonds may be left out. HSE06 often makes so wide a gap too narrow, by a few tenths of an eV or, in the widest, by over 2 eV, so levels may lie further from one edge or both than is given, and one just inside the true gap may be missed. The edges' error also passes into the formation energies of charged states, and of those with a shallow or localised carrier."], "on_the_method": {"known_error": "Twenty donors' levels were 0.15 eV from measured ones on average, but the seven deeper than 0.1 eV were 0.4 off and the worst 1.4; formation energies were 0.5 eV off for Schottky and Frenkel pairs, nearly all in halides, and a like calculation of neutral oxygen vacancies was 0.8 eV off."}}, "run_times": {"this_property": ["Our DFT code, r²SCAN single point (60 atoms, 12 k-points): 15 s on 16 vCPUs (Intel Xeon).", "Our DFT code, HSE06 single point with band energies (60 atoms, 8 k-points, bands at 1 k-point): 5.2 min on 32 vCPUs (Intel Xeon).", "Our DFT code, r²SCAN single point with band energies (60 atoms, 36 k-points, bands at 4 k-points): 16 s on 16 vCPUs (AMD EPYC).", "Our DFT code, r²SCAN DFPT Γ-point phonons, permittivity and Born charges with their ground state (60 atoms, 12 k-points, further k-points of its own for the field's response): 4.9 min on 16 vCPUs (Intel Xeon).", "pydefect, finite-size charge corrections, 15 runs: 2 to 3 s each on 4 vCPUs (Intel Xeon), summing to 33 s.", "Its runs, timed or not, include those on the perfect crystal, and any on an element, but not those behind its hull of competing phases."]}}